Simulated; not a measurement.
{"formula": "Hf3RuPd2", "space_group": "P4/mmm", "property": "plasma frequency and Fermi velocity", "method": {"name": "r²SCAN", "program": "The DFT code and BoltzTraP2 26.3.1", "known_error": "In our tests on 28 metals, its plasma frequencies missed the measured ones by 13% in the median and were mostly too high, most of all in the magnets Fe and FeSn, at 1.7 and 2.6 times the measured."}, "notes": ["BoltzTraP2 interpolated the bands from 1617 irreducible k-points. The sums over the Fermi surface are at 300 K, without spin–orbit coupling. The plasma frequency is Drude's, unscreened. All electrons are taken to have one mean free path λ, which isn't calculated. Correlations that make electrons heavier are left out.", "These are the figures of the magnetic order that is given, and can change much with that order."], "caution": "The crystal's structure or ground state is in some doubt; see the notes after the results.", "values": {"plasma_frequency_eV": 4.27, "rms_fermi_velocity_1e5_m_per_s": 4.6, "resistivity_times_mean_free_path_1e-16_ohm_m2": 13.7, "lowest_plasma_frequency_eV": 2.29, "highest_plasma_frequency_eV": 4.98, "resistivity_times_mean_free_path_along_best_axis_1e-16_ohm_m2": 10.3, "resistivity_times_mean_free_path_along_worst_axis_1e-16_ohm_m2": 39.4}, "structure": {"cell": {"a": 3.215, "c": 10.273}, "sites": [["Hf", "1a", 0, 0, 0], ["Hf", "2g", 0, 0, 0.3409], ["Ru", "1d", 0.5, 0.5, 0.5], ["Pd", "2h", 0.5, 0.5, 0.1805]], "relaxed_in": "r²SCAN", "starting_structure": "a calculated one from the Alexandria database"}, "ground_state": {"method": "r²SCAN", "program": "dft", "energy_above_hull_meV_per_atom": 55, "magnetic_order": "antiferromagnetic", "kind_of_order_is_decided_in_this_method": false}, "notes_on_the_results": {"notes": ["The plasma frequency is 4.98 eV in the ab plane and 2.29 along c, with a root mean square of 4.27. On their own k-mesh, these sums have 0.58 states per eV and atom at the Fermi level.", "The resistivity times λ is 10.3 × 10⁻¹⁶ Ω m² in the ab plane and 39.4 along c, with a harmonic mean of 13.7.", "The remaining notes are on the crystal's structure and ground state.", "The magnetic order is undecided, since the lowest states are too close to rank with confidence. DFT often gives a metal weak moments that the real one lacks, so this one's may not be real."]}, "run_times": {"this_property": ["r²SCAN single point with band energies, 13 runs (12 atoms, 484 k-points, spin-polarised): from 44 s (bands at 56 k-points) to 99 s (bands at 320 k-points) on 16 vCPUs (AMD EPYC), summing to 16 min.", "BoltzTraP2, band interpolation and Boltzmann transport, 5 runs (12 atoms): from 9 s (18 bands, 56 irreducible k-points) to 32 s (20 bands, 1,617 irreducible k-points) on 4 vCPUs (AMD EPYC), summing to 78 s.", "Together these used 4.2 vCPU-hours."]}}